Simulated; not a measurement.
{"formula": "HgBe2Br6", "space_group": "C2/c", "property": "electric field gradients and quadrupole couplings", "method": {"name": "r²SCAN+rVV10", "program": "dft", "known_error": "These runs use's own PAW data, which differ from the ground state's."}, "notes": ["The gradients are for atoms at rest. Vzz is the tensor's principal value of largest size. A coupling is the size of eQVzz/h, for the isotope's tabulated quadrupole moment Q (Stone, IAEA, INDC(NDS)-0833, 2021). A site's number counts its element's sites in the structure's order.", "Spin–orbit coupling is left out, which can move the gradients at and beside Hg. In our tests it moved some heavy elements' by next to nothing, and Bi's in Bi₂Se₃ by over half.", "We haven't compared a gradient at Hg with measurement, so the known error doesn't cover it.", "The remaining notes are on the crystal's structure and ground state.", "The gap of a halide in r²SCAN+rVV10 is typically 25 to 35% too narrow, by our tests.", "With spin–orbit coupling a gap in r²SCAN+rVV10 is usually too narrow, so it needn't be nearer the real one than the gap without."], "caution": "Some of these results are doubtful; see the notes after them.", "values": {"sites": {"Hg": {"Vzz_1e21_V_per_m2": -15.0, "asymmetry": 0.57, "Vzz_axis": "at 22° to its shortest bond (to Br)", "isotope": "201Hg", "quadrupole_coupling_size_MHz": 140, "highest_NQR_line_MHz": 73.6}, "Be": {"Vzz_1e21_V_per_m2": -0.116, "asymmetry": 0.93, "isotope": "9Be", "quadrupole_coupling_size_MHz": 0.149, "highest_NQR_line_MHz": 0.084}, "Br1": {"Vzz_1e21_V_per_m2": 25.9, "asymmetry": 0.97, "isotope": "79Br", "quadrupole_coupling_size_MHz": 194, "highest_NQR_line_MHz": 111}, "Br2": {"Vzz_1e21_V_per_m2": -30.1, "asymmetry": 0.94, "isotope": "79Br", "quadrupole_coupling_size_MHz": 224, "highest_NQR_line_MHz": 128}, "Br3": {"Vzz_1e21_V_per_m2": -23.0, "asymmetry": 0.88, "isotope": "79Br", "quadrupole_coupling_size_MHz": 171, "highest_NQR_line_MHz": 96.2}}}, "structure": {"cell": {"a": 13.405, "b": 12.75, "c": 6.24, "beta": 114.03}, "sites": [["Hg", "4e", 0, 0.2051, 0.25], ["Be", "8f", 0.2056, 0.4231, 0.2826], ["Br", "8f", 0.1201, 0.0808, 0.6169], ["Br", "8f", 0.1312, 0.2829, 0.0752], ["Br", "8f", 0.1472, 0.4331, 0.5627]], "relaxed_in": "r²SCAN+rVV10", "starting_structure": "a calculated one from the Alexandria database"}, "ground_state": {"method": "r²SCAN+rVV10", "program": "dft", "energy_above_hull_meV_per_atom": 22, "magnetic_order": "none"}, "notes_on_the_results": {"notes": ["Where the asymmetry is near 1, Vzz's sign and axis say little."]}, "run_times": {"this_property": ["r²SCAN+rVV10 single point with electric field gradients (18 atoms, 81 k-points): 33 s on 4 vCPUs (Intel Xeon)."]}}